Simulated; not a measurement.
{"formula": "CuSCN", "space_group": "Pbca", "property": "relaxed structure and ground state", "method": {"name": "B3LYP", "program": "dft", "in_general": "The crystal is relaxed with density functional theory in a plane-wave PAW code, using B3LYP, a hybrid functional that was fitted to molecules, with a fifth of exact exchange, with spin. DFT starts from a learned potential's guess (PET-MAD or PET-OMat) where that lies near the starting structure, and from the starting structure too where the guess goes far. A few collinear magnetic orders are tried wherever a moment survives, and the relaxation keeps the starting symmetry unless such an order lowers it. All this is at 0 K, for perfectly ordered crystals, without zero-point energy, spin–orbit coupling, a Hubbard U or long-range dispersion forces. Here r²SCAN relaxes each crystal first and searches its magnetic orders. B3LYP then relaxes it again on a coarser k-mesh, and its energy is corrected to the usual mesh by the change that r²SCAN shows between the two. In HSE06, where we tested it, that leaves an error of about 2 meV per atom in an insulator, and up to 20 in a metal. Where both functionals give a crystal no moments and a gap of over 0.15 eV, and r²SCAN shows that the coarser mesh displaces its structure, that is corrected in the same way."}, "values": {"volume_Å3_per_atom": 17.97, "density_g_per_cm3": 2.81, "formation_energy_eV_per_atom": 0.078, "band_gap_eV": 3.91, "least_direct_gap_eV": 3.91, "magnetic_order": "none"}, "structure": {"cell": {"a": 6.914, "b": 11.099, "c": 7.494}, "sites": [["Cu", "8c", 0.1459, 0.1837, 0.1509], ["C", "8c", 0.1407, 0.5771, 0.7936], ["N", "8c", 0.1252, 0.018, 0.2322], ["S", "8c", 0.1677, 0.7153, 0.8782]], "relaxed_in": "B3LYP", "starting_structure": "a calculated one from the Materials Project", "before_relaxation": {"space_group": "Pbca", "cell": {"a": 6.659, "b": 11.005, "c": 7.223}, "sites": [["Cu", "8c", 0.1363, 0.1841, 0.1561], ["C", "8c", 0.1397, 0.5782, 0.7954], ["N", "8c", 0.118, 0.0194, 0.2319], ["S", "8c", 0.1738, 0.7165, 0.8825]]}}, "notes_on_the_results": {"notes": ["Relaxed CuSCN: space group Pbca, 32 atoms in the primitive cell, 17.97 Å³ per atom, 2.81 g/cm³", "Neighbours: Cu has 1 N at 1.94 Å and 3 S (1 at 2.41, 1 at 2.44 and 1 at 2.45 Å) [CuNS₃ tetrahedron, angles 104 to 116°]. C has 1 N at 1.16 Å and 1 S at 1.67 Å (N–C–S 178°). N has 1 C at 1.16 Å and 1 Cu at 1.94 Å (C–N–Cu 169°). S has 1 C at 1.67 Å and 3 Cu (1 at 2.41, 1 at 2.44 and 1 at 2.45 Å). The shortest Cu–Cu distance is 3.76 Å.", "Formation energy: 0.078 eV per atom, from fcc Cu (space group Fm-3m), graphite (space group P6_3/mmc), N₂ molecules and orthorhombic S₈ (space group Fddd).", "Magnetism: no moments.", "r²SCAN had relaxed the crystal to 16.12 Å³ per atom.", "Band gap (B3LYP): 3.91 eV, direct, at Γ. On this structure r²SCAN's gap is 2.50 eV, and direct."]}, "run_times": {"this_calculation": ["The learned potential PET-MAD, first guess at the structure, which DFT may not use (32 atoms): 11 s on 4 vCPUs (Intel Xeon).", "r²SCAN single point, 3 runs (32 atoms): from 8 s (24 k-points, spin-polarised) to 11 s (72 k-points) on 16 vCPUs (AMD EPYC), summing to 29 s.", "r²SCAN single point (32 atoms, 12 k-points): 15 s on 4 vCPUs (AMD EPYC).", "r²SCAN relaxation (32 atoms, 24 k-points, 5 steps): 8 s on 16 vCPUs (AMD EPYC).", "B3LYP relaxation (32 atoms, 12 k-points, 7 steps): 2.0 min on 16 vCPUs (AMD EPYC).", "r²SCAN single point with band energies (32 atoms, 18 k-points, bands at 54 k-points): 16 s on 16 vCPUs (AMD EPYC).", "r²SCAN single point with band energies (32 atoms, 18 k-points, bands at 4 k-points): 26 s on 4 vCPUs (AMD EPYC).", "B3LYP single point (32 atoms, 18 k-points): 14 s on 32 vCPUs (AMD EPYC).", "Together these used 57 vCPU-minutes."]}}